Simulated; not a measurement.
{"formula": "NaMoF6", "space_group": "C2/m", "property": "band gap", "method": {"name": "HSE06, without phonons or spin–orbit coupling", "program": "dft", "known_error": "In our one test on a magnet of a 4d or 5d metal HSE06's gap was about 2 eV wider than the measured one, and in 44 magnetic insulators of 3d metals it missed by 0.7 eV on average."}, "notes": ["The least direct gap is taken within one spin.", "An atomic sphere holds only a third to three quarters of a 4d or 5d ion's spin.", "Coordinates of k are in the reciprocal axes of the conventional cell.", "The remaining notes are on the crystal's structure and ground state.", "The gap in r²SCAN+U may be too narrow, but a U on Mo or W can also open a gap in a crystal that is really a metal.", "r²SCAN+U can choose the wrong magnetic order, or give one to a crystal that really has none.", "A U can give moments to a compound with one d electron that really has none, as it does the metal SrVO₃, and VO₂, whose ions really pair.", "With a U, an order of the d orbitals can distort a crystal far more than it really does."], "caution": "The crystal's structure or ground state is in some doubt; see the notes after the results.", "structure": {"cell": {"a": 9.71, "b": 5.978, "c": 5.562, "beta": 124.71}, "sites": [["Na", "2a", 0, 0, 0], ["Mo", "2d", 0, 0.5, 0.5], ["F", "4i", 0.2729, 0, 0.1674], ["F", "8j", 0.0498, 0.2724, 0.3276]], "relaxed_in": "r²SCAN+U (U = 2.7 eV on Mo)", "starting_structure": "a calculated one from the Materials Project"}, "values": {"band_gap_eV": 2.22, "gap_type": "indirect, but nearly direct", "valence_top_at": "zone-boundary point k = (1, 0, −0.5)", "conduction_bottom_at": "Γ", "least_direct_gap_eV": 2.24, "least_direct_gap_at": "zone-boundary point k = (1, 0, 0)", "sizes_of_the_largest_moments_within_atomic_spheres_μB": {"Mo": 0.53}}, "ground_state": {"method": "r²SCAN+U", "program": "dft", "energy_above_hull_meV_per_atom": 0, "band_gap_eV": 1.67, "magnetic_order": "ferromagnetic", "kind_of_order_is_decided_in_this_method": false}, "notes_on_the_results": {"notes": ["Both edges belong to the majority spin.", "The remaining notes are on the crystal's structure and ground state.", "The crystal's relaxation moved far from the starting structure.", "The crystal's relaxation began in space group Fm-3m with 8 atoms in the primitive cell, and didn't keep that symmetry.", "The magnetic order is undecided, since the lowest states are too close to rank with confidence."]}, "run_times": {"this_property": ["HSE06 single point with band energies (8 atoms, 60 k-points, bands at 5 k-points, spin-polarised): 26 s on 16 vCPUs (AMD EPYC)."]}}